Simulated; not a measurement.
{"formula": "V2Ir3Pt3", "space_group": "Pm", "property": "Mössbauer parameters", "of": {"nucleus": "193Ir"}, "method": {"name": "r²SCAN", "program": "dft", "known_error": "These runs use the DFT code's usual PAW data, as the ground state did."}, "notes": ["The hyperfine field rests on the calculated magnetic order, leaves out its orbital and dipolar parts, which can be as large, and isn't given as a value. It has hardly been tested at this nucleus, and may be several times off.", "Spin–orbit coupling is left out, which can move the gradients at and beside Ir and Pt. In our tests it moved some heavy elements' by next to nothing, and Bi's in Bi₂Se₃ by over half.", "The gradients are those of the magnetic state, whose order, uneven filling of the orbitals or slight distortion can give a site a gradient or an asymmetry that the structure's symmetry forbids.", "Where the asymmetry is near 1, the signs and Vzz's axis say little."], "caution": "The crystal's structure or ground state is in some doubt; see the notes after the results.", "values": {"sites": {"Ir1": {"isomer_shift_mm_per_s": 0.44, "quadrupole_splitting_mm_per_s": 0.93, "Vzz_1e21_V_per_m2": 5.89, "asymmetry": 0.34, "Vzz_axis": "at 15° to its shortest bond (to V)", "contact_hyperfine_field_T": null}, "Ir2": {"isomer_shift_mm_per_s": 0.22, "quadrupole_splitting_mm_per_s": 1.03, "Vzz_1e21_V_per_m2": 6.62, "asymmetry": 0.27, "Vzz_axis": "at 83° to its shortest bond (to V)", "contact_hyperfine_field_T": null}, "Ir3": {"isomer_shift_mm_per_s": 0.3, "quadrupole_splitting_mm_per_s": 0.9, "Vzz_1e21_V_per_m2": 5.22, "asymmetry": 0.85, "Vzz_axis": "towards a neighbouring V", "contact_hyperfine_field_T": null}}, "mean_isomer_shift_mm_per_s": 0.32}, "structure": {"cell": {"a": 5.452, "b": 4.373, "c": 5.473, "beta": 119.56}, "sites": [["V", "1a", 0, 0, 0], ["V", "1b", 0.3326, 0.5, 0.6859], ["Ir", "1a", -0.0002, 0, 0.5115], ["Ir", "1a", 0.5003, 0, 0.0042], ["Ir", "1b", 0.8375, 0.5, 0.6784], ["Pt", "1a", 0.5005, 0, 0.5138], ["Pt", "1b", 0.3294, 0.5, 0.177], ["Pt", "1b", 0.8377, 0.5, 0.18]], "relaxed_in": "r²SCAN", "starting_structure": "a calculated one from the Open Quantum Materials Database"}, "ground_state": {"method": "r²SCAN", "program": "dft", "energy_above_hull_meV_per_atom": 71, "magnetic_order": "ferromagnetic", "kind_of_order_is_decided_in_this_method": false}, "notes_on_the_results": {"notes": ["The parameters are for atoms at rest. Velocities are for the γ ray of 73 keV. The splitting has the sign of eQVzz, for the ground level's tabulated quadrupole moment Q of +751 mb (Stone, IAEA, INDC(NDS)-0833, 2021). A site's number counts its element's sites in the structure's order.", "At Ir1 the calculation gives a contact hyperfine field of −8.8 T, counted as positive along the crystal's net spin moment.", "At Ir2 the calculation gives a contact hyperfine field of −15.1 T, counted as positive along the crystal's net spin moment.", "At Ir3 the calculation gives a contact hyperfine field of −13.8 T, counted as positive along the crystal's net spin moment.", "By Löwdin's projections in the DFT code, Ir1's d orbitals hold 7.91 electrons, and dxy + dx²−y² − (dxz + dyz)/2 − dz² is −0.02, with z along the axis of Vzz; Ir2's d orbitals hold 7.95 electrons, and dxy + dx²−y² − (dxz + dyz)/2 − dz² is −0.02, with z along the axis of Vzz; Ir3's d orbitals hold 7.93 electrons, and dxy + dx²−y² − (dxz + dyz)/2 − dz² is −0.02, with z along the axis of Vzz. These counts move charge from anions to cations, so they compare only between sites with like neighbours, and to about 0.03 electron. A positive imbalance makes Vzz more positive, but uneven p orbitals, which aren't counted, often outweigh it.", "The isomer shift is against Ir metal, from the density at the nucleus by a straight line that is fitted to the measured shifts of 7 sites. So few sites make the known error itself unsure, and five of them are complex ions, which we calculated in salts of our own choice.", "The remaining notes are on the crystal's structure and ground state.", "The magnetic order is undecided, since the lowest states are too close to rank with confidence. DFT often gives a metal weak moments that the real one lacks, so this one's may not be real."]}, "run_times": {"this_property": ["r²SCAN single point with electric field gradients (8 atoms, 3,510 k-points, spin-polarised): 7.8 min on 16 vCPUs (Intel Xeon).", "r²SCAN single point with electric field gradients on a coarser k-mesh as a check (8 atoms, 1,728 k-points, spin-polarised): 2.1 min on 16 vCPUs (Intel Xeon).", "r²SCAN single point (8 atoms, 768 k-points, spin-polarised): 4.0 min on 16 vCPUs (Intel Xeon).", "Together these used 3.7 vCPU-hours."]}}